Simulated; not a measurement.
{"formula": "MnTiWO6", "space_group": "P-31c", "property": "band gap and magnetic moments under pressure", "method": {"name": "r²SCAN+U (U = 1.7 eV on Mn, 1.4 eV on Ti and 3 eV on W), from cells of slightly less and more volume with the shape and atoms relaxed, at 0 K", "program": "dft", "known_error": "In our tests of r²SCAN on nine mostly stiff crystals without moments, the gap's dE/d ln V was on average 1.0 eV from the measured one and its dE/dP 7 meV per GPa, though a soft crystal's error per GPa can be many times that, and those tests say nothing of a magnet's slopes."}, "notes": ["The slopes leave out spin–orbit coupling, which can change them.", "The remaining notes are on the crystal's structure and ground state.", "In our tests on oxides of divalent Mn or Ni, the gap in r²SCAN with a U was mostly too narrow, by up to 1.8 eV.", "r²SCAN+U can choose the wrong magnetic order, or give one to a crystal that really has none."], "structure": {"cell": {"a": 5.079, "c": 9.189}, "sites": [["Mn", "2b", 0, 0, 0], ["Ti", "2c", "1/3", "2/3", 0.25], ["W", "2d", "2/3", "1/3", 0.25], ["O", "12i", 0.006, 0.3613, 0.6363]], "relaxed_in": "r²SCAN+U (U = 1.7 eV on Mn, 1.4 eV on Ti and 3 eV on W)", "starting_structure": "a calculated one from the Alexandria database"}, "values": {"gap_slope_with_pressure_meV_per_GPa": -51.7, "gap_slope_with_log_volume_eV": 6.28, "least_direct_gap_slope_with_log_volume_eV": 6.28, "log_moment_slope_with_log_volume": 0.13, "hydrostatic_bulk_modulus_GPa": 121}, "ground_state": {"method": "r²SCAN+U", "program": "dft", "energy_above_hull_meV_per_atom": 61, "band_gap_eV": 2.48, "band_gap_with_spin_orbit_eV": 2.43, "magnetic_order": "antiferromagnetic"}, "notes_on_the_results": {"notes": ["With 2% less and more volume (steps of 0.02 in ln V), and the shape and atoms relaxed, in the same magnetic order, the pressure changes by +2.55 and −2.31 GPa, which is a bulk modulus of 121 GPa. Each 1% of volume changes a by 0.18% and c by 0.65%.", "The r²SCAN+U gap changes by −126 meV when squeezed and by +126 meV when stretched, so dE/d ln V is 6.28 eV and dE/dP is −51.7 meV per GPa.", "The gap stays direct, so the least direct gap has nearly the same slope.", "The integral of the spin density's size, which is 0.55 μB per atom, changes by −0.27% when squeezed and by +0.25% when stretched, so d ln m/d ln V is 0.13."]}, "run_times": {"this_property": ["r²SCAN+U relaxation in a fixed cell, 5 runs (18 atoms, 256 k-points, spin-polarised): from 14 s (1 step) to 29 s (3 steps) on 16 vCPUs (AMD EPYC), summing to 1.8 min.", "r²SCAN+U single point with band energies, 3 runs (18 atoms, 256 k-points, bands at 30 k-points, spin-polarised): 15 to 19 s each on 16 vCPUs (AMD EPYC), summing to 50 s.", "Together these used 42 vCPU-minutes."]}}